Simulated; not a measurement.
{"series": "Monolayers with Sb on the site of an anion", "what_changes": "the host", "about": "These values are gathered from the members' own records, and the series may have further members that aren't given here. A pair of members is compared in the methods that have both. The methods disagree on it if two put it in opposite orders, each by more than any stated margin, and it's otherwise too close to tell if one is within that margin. Signs are counted likewise. A percentage is null where the mean size is within the margin. Agreement between methods doesn't show that they're right.", "quantities": [{"quantity": "the neutral defect's formation energy, with every element from its own phase, in eV", "methods_and_checks": ["Plane-wave DFT, of single defects or pairs in free-standing monolayers, in cells of 72 to 252 sites at Γ, with no spin–orbit coupling. Each charge's lowest shape and spin was searched for, and charged cells are corrected to a lone defect. HSE06, r²SCAN+rVV10 and rev-vdW-DF2 are relaxed on their own lattices. The screened hybrid, whose exact exchange follows the sheet's screening, is a single point on HSE06's structure. X_Y is X on a site of Y, v a vacancy, ad an adatom and i an interstitial. The levels missed their lab check, by about 15% of the gap against 12 that were measured on substrates, and ordered those no better than chance. HSE06's type of doping was right in 24 of 26 cases. No formation energy was checked against a measurement."], "members": [{"member": "Sb_S in MoS₂", "HSE06": 2.51, "r²SCAN+rVV10": 2.55, "rev-vdW-DF2": 2.43}, {"member": "Sb_S in WS₂", "HSE06": 2.88, "r²SCAN+rVV10": 2.89, "rev-vdW-DF2": 2.75}, {"member": "Sb_Se in WSe₂", "HSE06": 2.42, "r²SCAN+rVV10": 2.37, "rev-vdW-DF2": 2.19}, {"member": "Sb_Se in MoSe₂", "HSE06": 2.18, "r²SCAN+rVV10": 2.17, "rev-vdW-DF2": 2.01}, {"member": "Sb_Te in MoTe₂", "HSE06": 1.37, "r²SCAN+rVV10": 1.33, "rev-vdW-DF2": 1.24}, {"member": "Sb_N in h-BN", "note": "The defect bends or strains the whole cell, so its energies depend on the cell's size, and a substrate would change them.", "HSE06": 6.3, "r²SCAN+rVV10": 6.44, "rev-vdW-DF2": 6.2}, {"member": "Sb_Se in InSe", "HSE06": 2.21, "r²SCAN+rVV10": 2.26, "rev-vdW-DF2": 2.02}, {"member": "Sb_S in HfS₂", "HSE06": 3.56, "r²SCAN+rVV10": 3.58, "rev-vdW-DF2": 3.35}, {"member": "Sb_S in ZrS₂", "HSE06": 3.37, "r²SCAN+rVV10": 3.38, "rev-vdW-DF2": 3.15}, {"member": "Sb_Se in ZrSe₂", "HSE06": 2.96, "r²SCAN+rVV10": 2.91, "rev-vdW-DF2": 2.56}, {"member": "Sb_Se in PtSe₂", "HSE06": 1.19, "r²SCAN+rVV10": 1.11, "rev-vdW-DF2": 0.96}, {"member": "Sb_S in PtS₂", "HSE06": 1.41, "r²SCAN+rVV10": 1.36, "rev-vdW-DF2": 1.24}, {"member": "Sb_S in SnS₂", "HSE06": 2.38, "r²SCAN+rVV10": 2.41, "rev-vdW-DF2": 2.12}, {"member": "Sb_Se in SnSe₂", "note": "A carrier spreads over the cell, so this value depends on the cell's size. In r²SCAN+rVV10 it moves by +0.28 eV from Γ to the zone's boundary.", "HSE06": 1.62, "r²SCAN+rVV10": 1.72, "rev-vdW-DF2": 0.87}, {"member": "Sb_Se in PdSe₂", "HSE06": 0.91, "r²SCAN+rVV10": 0.85, "rev-vdW-DF2": 0.78}, {"member": "Sb_Se in GaSe", "HSE06": 2.38, "r²SCAN+rVV10": 2.38, "rev-vdW-DF2": 2.16}, {"member": "Sb_S in GaS", "HSE06": 2.82, "r²SCAN+rVV10": 2.89, "rev-vdW-DF2": 2.65}, {"member": "Sb_Te in GaTe", "HSE06": 1.54, "r²SCAN+rVV10": 1.47, "rev-vdW-DF2": 1.34}, {"member": "Sb_O in SnO", "note": "At the charge 0 the same atoms were 0.1 eV lower as another defect, in HSE06, which isn't counted.", "HSE06": 5.04, "r²SCAN+rVV10": 5.61, "rev-vdW-DF2": 5.28}, {"member": "Sb_S in SnS", "HSE06": 2.12, "r²SCAN+rVV10": 2.2, "rev-vdW-DF2": 2.18}, {"member": "Sb_Se in SnSe", "note": "In rev-vdW-DF2 a carrier spreads over the cell, unlike in HSE06.", "HSE06": 1.83, "r²SCAN+rVV10": 1.8, "rev-vdW-DF2": 1.59}, {"member": "Sb_S in GeS", "HSE06": 2.03, "r²SCAN+rVV10": 2.07, "rev-vdW-DF2": 2.0}, {"member": "Sb_Se in GeSe", "note": "In rev-vdW-DF2 a carrier spreads over the cell, unlike in HSE06. At the charge 0, r²SCAN+rVV10 has another shape or spin than HSE06, and rev-vdW-DF2 starts from that.", "HSE06": 1.73, "r²SCAN+rVV10": 1.67, "rev-vdW-DF2": 1.39}, {"member": "Sb_S in MoSSe", "HSE06": 2.43, "r²SCAN+rVV10": 2.48, "rev-vdW-DF2": 2.36}, {"member": "Sb_Se in MoSSe", "HSE06": 2.2, "r²SCAN+rVV10": 2.18, "rev-vdW-DF2": 2.03}, {"member": "Sb_S in WSSe", "HSE06": 2.79, "r²SCAN+rVV10": 2.8, "rev-vdW-DF2": 2.65}, {"member": "Sb_Se in WSSe", "HSE06": 2.46, "r²SCAN+rVV10": 2.42, "rev-vdW-DF2": 2.24}, {"member": "Sb_Te in WTe₂", "HSE06": 1.43, "r²SCAN+rVV10": 1.34, "rev-vdW-DF2": 1.25}, {"member": "Sb_S in PdS₂", "HSE06": 1.09, "r²SCAN+rVV10": 1.04, "rev-vdW-DF2": 0.96}, {"member": "Sb_S in TiS₃", "note": "In r²SCAN+rVV10 and rev-vdW-DF2 a carrier spreads over the cell, unlike in HSE06.", "HSE06": 1.75, "r²SCAN+rVV10": 1.6, "rev-vdW-DF2": 1.34}], "agreement": {"margin": 0.1, "all methods": {"on_each_member's_sign": {"agree": 30, "disagree": 0}, "on_each_pair's_order": {"agree": 375, "disagree": 5, "too_close_to_tell": 55}}, "r²SCAN+rVV10 against HSE06": {"on_each_member's_sign": {"agree": 30, "disagree": 0}, "on_each_pair's_order": {"agree": 398, "disagree": 1, "too_close_to_tell": 36}, "mean_difference": 0.0123, "mean_absolute_difference_as_percent_of_the_mean_size": 2.9, "mean_absolute_difference_in_changes_between_members_as_percent_of_their_mean_size": 9.3}, "rev-vdW-DF2 against HSE06": {"on_each_member's_sign": {"agree": 30, "disagree": 0}, "on_each_pair's_order": {"agree": 378, "disagree": 3, "too_close_to_tell": 54}, "mean_difference": -0.187, "mean_absolute_difference_as_percent_of_the_mean_size": 8.8, "mean_absolute_difference_in_changes_between_members_as_percent_of_their_mean_size": 14.1}}}, {"quantity": "the (+1/0) level, in eV above the middle of each method's own gap", "methods_and_checks": ["Plane-wave DFT, of single defects or pairs in free-standing monolayers, in cells of 72 to 252 sites at Γ, with no spin–orbit coupling. Each charge's lowest shape and spin was searched for, and charged cells are corrected to a lone defect. HSE06, r²SCAN+rVV10 and rev-vdW-DF2 are relaxed on their own lattices. The screened hybrid, whose exact exchange follows the sheet's screening, is a single point on HSE06's structure. X_Y is X on a site of Y, v a vacancy, ad an adatom and i an interstitial. The levels missed their lab check, by about 15% of the gap against 12 that were measured on substrates, and ordered those no better than chance. HSE06's type of doping was right in 24 of 26 cases. No formation energy was checked against a measurement."], "members": [{"member": "Sb_S in MoS₂", "note": "HSE06's gap is 2.22 eV.", "HSE06": -1.08, "screened hybrid": -1.04, "r²SCAN+rVV10": -1.06, "rev-vdW-DF2": -1.04}, {"member": "Sb_S in WS₂", "note": "HSE06's gap is 2.36 eV.", "HSE06": -1.28, "screened hybrid": -1.24, "r²SCAN+rVV10": -1.2, "rev-vdW-DF2": -1.17}, {"member": "Sb_Se in WSe₂", "note": "HSE06's gap is 2.08 eV.", "HSE06": -1.21, "screened hybrid": -1.17, "r²SCAN+rVV10": -1.08, "rev-vdW-DF2": -1.05}, {"member": "Sb_Se in MoSe₂", "note": "HSE06's gap is 1.98 eV.", "HSE06": -1.06, "screened hybrid": -1.01, "r²SCAN+rVV10": -0.99, "rev-vdW-DF2": -0.97}, {"member": "Sb_Te in MoTe₂", "note": "HSE06's gap is 1.57 eV.", "HSE06": -0.86, "screened hybrid": -0.8, "r²SCAN+rVV10": -0.77, "rev-vdW-DF2": -0.76}, {"member": "Sb_N in h-BN", "note": "HSE06's gap is 5.67 eV.", "HSE06": -2.84, "screened hybrid": -2.67, "r²SCAN+rVV10": -2.99, "rev-vdW-DF2": -2.71}, {"member": "Sb_Se in InSe", "note": "HSE06's gap is 2.27 eV.", "HSE06": -1.08, "screened hybrid": -1.14, "r²SCAN+rVV10": -1.12, "rev-vdW-DF2": -0.83}, {"member": "Sb_S in HfS₂", "note": "HSE06's gap is 2.18 eV.", "HSE06": 0.08, "screened hybrid": 0.05, "r²SCAN+rVV10": 0.02, "rev-vdW-DF2": -0.01}, {"member": "Sb_S in ZrS₂", "note": "HSE06's gap is 2.05 eV. At the charge +1, r²SCAN+rVV10 has another shape or spin than HSE06, and rev-vdW-DF2 starts from that.", "HSE06": 0.25, "screened hybrid": 0.11, "r²SCAN+rVV10": 0.13, "rev-vdW-DF2": 0.08}, {"member": "Sb_Se in ZrSe₂", "note": "HSE06's gap is 1.21 eV. At the charge +1, r²SCAN+rVV10 has another shape or spin than HSE06, and rev-vdW-DF2 starts from that.", "HSE06": 0.0, "screened hybrid": -0.11, "r²SCAN+rVV10": -0.09, "rev-vdW-DF2": -0.08}, {"member": "Sb_Se in PtSe₂", "note": "HSE06's gap is 1.98 eV.", "HSE06": -0.9, "screened hybrid": -0.82, "r²SCAN+rVV10": -0.79, "rev-vdW-DF2": -0.72}, {"member": "Sb_S in PtS₂", "note": "HSE06's gap is 2.69 eV.", "HSE06": -1.0, "screened hybrid": -0.95, "r²SCAN+rVV10": -0.91, "rev-vdW-DF2": -0.85}, {"member": "Sb_S in SnS₂", "note": "HSE06's gap is 2.52 eV. At the charge +1 the same atoms were 0.3 eV lower as another defect, in HSE06, which isn't counted.", "HSE06": 0.08, "screened hybrid": -0.06, "r²SCAN+rVV10": -0.13, "rev-vdW-DF2": 0.06}, {"member": "Sb_Se in SnSe₂", "note": "HSE06's gap is 1.52 eV. A carrier spreads over the cell, so this is a shallow, band-like level whose depth is mostly set by the cell's size, above all in the screened hybrid. In r²SCAN+rVV10 it moves by +0.18 eV from Γ to the zone's boundary. In the screened hybrid the charge 0 is never the lowest (negative U).", "HSE06": 0.41, "screened hybrid": 0.44, "r²SCAN+rVV10": 0.22, "rev-vdW-DF2": 0.05}, {"member": "Sb_Se in PdSe₂", "note": "HSE06's gap is 2.21 eV.", "HSE06": -1.13, "screened hybrid": -1.12, "r²SCAN+rVV10": -1.05, "rev-vdW-DF2": -0.93}, {"member": "Sb_Se in GaSe", "note": "HSE06's gap is 2.85 eV.", "HSE06": -1.0, "screened hybrid": -1.17, "r²SCAN+rVV10": -1.29, "rev-vdW-DF2": -0.91}, {"member": "Sb_S in GaS", "note": "HSE06's gap is 3.24 eV.", "HSE06": -1.26, "screened hybrid": -1.44, "r²SCAN+rVV10": -1.5, "rev-vdW-DF2": -1.36}, {"member": "Sb_Te in GaTe", "note": "HSE06's gap is 2.17 eV.", "HSE06": -0.81, "screened hybrid": -0.94, "r²SCAN+rVV10": -1.0, "rev-vdW-DF2": -0.77}, {"member": "Sb_O in SnO", "note": "HSE06's gap is 3.99 eV. At the charge +1 the same atoms were 0.7 eV lower as another defect, in HSE06, which isn't counted. At the charge 0 the same atoms were 0.1 eV lower as another defect, in HSE06, which isn't counted.", "HSE06": -1.03, "screened hybrid": -1.3, "r²SCAN+rVV10": -1.03, "rev-vdW-DF2": -0.83}, {"member": "Sb_S in SnS", "note": "HSE06's gap is 2.23 eV.", "HSE06": -0.36, "screened hybrid": -0.52, "r²SCAN+rVV10": -0.56, "rev-vdW-DF2": -0.37}, {"member": "Sb_Se in SnSe", "note": "HSE06's gap is 1.60 eV. The defect overlaps its images, so this value depends on the cell's size. In r²SCAN+rVV10 it moves by -0.16 eV from Γ to the zone's boundary. At the charge +1, r²SCAN+rVV10 has another shape or spin than HSE06, and rev-vdW-DF2 starts from that.", "HSE06": -0.48, "screened hybrid": -0.56, "r²SCAN+rVV10": -0.55}, {"member": "Sb_S in GeS", "note": "HSE06's gap is 2.46 eV.", "HSE06": -0.91, "screened hybrid": -1.04, "r²SCAN+rVV10": -0.93, "rev-vdW-DF2": -0.73}, {"member": "Sb_Se in GeSe", "note": "HSE06's gap is 1.91 eV. The defect overlaps its images, so this value depends on the cell's size. In r²SCAN+rVV10 it moves by -0.18 eV from Γ to the zone's boundary. At the charge +1, r²SCAN+rVV10 has another shape or spin than HSE06, and rev-vdW-DF2 starts from that. At the charge 0, r²SCAN+rVV10 has another shape or spin than HSE06, and rev-vdW-DF2 starts from that.", "HSE06": -0.83, "screened hybrid": -0.92, "r²SCAN+rVV10": -0.76}, {"member": "Sb_S in MoSSe", "note": "HSE06's gap is 2.10 eV.", "HSE06": -1.04, "screened hybrid": -0.99, "r²SCAN+rVV10": -0.99, "rev-vdW-DF2": -0.98}, {"member": "Sb_Se in MoSSe", "note": "HSE06's gap is 2.10 eV.", "HSE06": -1.07, "screened hybrid": -1.02, "r²SCAN+rVV10": -1.02, "rev-vdW-DF2": -1.02}, {"member": "Sb_S in WSSe", "note": "HSE06's gap is 2.24 eV.", "HSE06": -1.24, "screened hybrid": -1.19, "r²SCAN+rVV10": -1.14, "rev-vdW-DF2": -1.1}, {"member": "Sb_Se in WSSe", "note": "HSE06's gap is 2.24 eV.", "HSE06": -1.25, "screened hybrid": -1.21, "r²SCAN+rVV10": -1.15, "rev-vdW-DF2": -1.12}, {"member": "Sb_Te in WTe₂", "note": "HSE06's gap is 1.53 eV.", "HSE06": -0.88, "screened hybrid": -0.85, "r²SCAN+rVV10": -0.79, "rev-vdW-DF2": -0.75}, {"member": "Sb_S in PdS₂", "note": "HSE06's gap is 2.19 eV.", "HSE06": -1.29, "screened hybrid": -1.25, "r²SCAN+rVV10": -1.11, "rev-vdW-DF2": -1.01}, {"member": "Sb_S in TiS₃", "note": "HSE06's gap is 1.09 eV. In r²SCAN+rVV10, rev-vdW-DF2 and r²SCAN+rVV10 with spin–orbit coupling a carrier spreads over the cell, unlike in HSE06. At the charge +1, r²SCAN+rVV10 has another shape or spin than HSE06, and rev-vdW-DF2 starts from that.", "HSE06": 0.07, "screened hybrid": 0.06, "r²SCAN+rVV10": -0.02, "rev-vdW-DF2": -0.13}], "agreement": {"margin": 0.1, "all methods": {"on_each_member's_sign": {"agree": 24, "disagree": 0, "too_close_to_tell": 6}, "on_each_pair's_order": {"agree": 295, "disagree": 18, "too_close_to_tell": 122}}, "screened hybrid against HSE06": {"on_each_member's_sign": {"agree": 26, "disagree": 0, "too_close_to_tell": 4}, "on_each_pair's_order": {"agree": 324, "disagree": 2, "too_close_to_tell": 109}, "mean_difference": -0.029, "mean_absolute_difference_as_percent_of_the_mean_size": 9.4, "mean_absolute_difference_in_changes_between_members_as_percent_of_their_mean_size": 17.2}, "r²SCAN+rVV10 against HSE06": {"on_each_member's_sign": {"agree": 26, "disagree": 0, "too_close_to_tell": 4}, "on_each_pair's_order": {"agree": 322, "disagree": 5, "too_close_to_tell": 108}, "mean_difference": -0.0217, "mean_absolute_difference_as_percent_of_the_mean_size": 12.2, "mean_absolute_difference_in_changes_between_members_as_percent_of_their_mean_size": 22.4}, "rev-vdW-DF2 against HSE06": {"on_each_member's_sign": {"agree": 22, "disagree": 0, "too_close_to_tell": 6}, "on_each_pair's_order": {"agree": 276, "disagree": 0, "too_close_to_tell": 102}, "mean_difference": 0.06, "mean_absolute_difference_as_percent_of_the_mean_size": 14.7, "mean_absolute_difference_in_changes_between_members_as_percent_of_their_mean_size": 23.7}}}, {"quantity": "the (0/-1) level, in eV above the middle of each method's own gap", "methods_and_checks": ["Plane-wave DFT, of single defects or pairs in free-standing monolayers, in cells of 72 to 252 sites at Γ, with no spin–orbit coupling. Each charge's lowest shape and spin was searched for, and charged cells are corrected to a lone defect. HSE06, r²SCAN+rVV10 and rev-vdW-DF2 are relaxed on their own lattices. The screened hybrid, whose exact exchange follows the sheet's screening, is a single point on HSE06's structure. X_Y is X on a site of Y, v a vacancy, ad an adatom and i an interstitial. The levels missed their lab check, by about 15% of the gap against 12 that were measured on substrates, and ordered those no better than chance. HSE06's type of doping was right in 24 of 26 cases. No formation energy was checked against a measurement."], "members": [{"member": "Sb_S in MoS₂", "note": "HSE06's gap is 2.22 eV.", "HSE06": -0.17, "screened hybrid": -0.12, "r²SCAN+rVV10": -0.15, "rev-vdW-DF2": -0.14}, {"member": "Sb_S in WS₂", "note": "HSE06's gap is 2.36 eV.", "HSE06": -0.29, "screened hybrid": -0.25, "r²SCAN+rVV10": -0.24, "rev-vdW-DF2": -0.23}, {"member": "Sb_Se in WSe₂", "note": "HSE06's gap is 2.08 eV.", "HSE06": -0.38, "screened hybrid": -0.33, "r²SCAN+rVV10": -0.31, "rev-vdW-DF2": -0.28}, {"member": "Sb_Se in MoSe₂", "note": "HSE06's gap is 1.98 eV.", "HSE06": -0.27, "screened hybrid": -0.22, "r²SCAN+rVV10": -0.22, "rev-vdW-DF2": -0.21}, {"member": "Sb_Te in MoTe₂", "note": "HSE06's gap is 1.57 eV.", "HSE06": -0.25, "screened hybrid": -0.2, "r²SCAN+rVV10": -0.2, "rev-vdW-DF2": -0.18}, {"member": "Sb_N in h-BN", "note": "HSE06's gap is 5.67 eV.", "HSE06": 2.67, "screened hybrid": 2.92, "r²SCAN+rVV10": 2.27, "rev-vdW-DF2": 2.32}, {"member": "Sb_Se in InSe", "note": "HSE06's gap is 2.27 eV.", "HSE06": -0.08, "screened hybrid": -0.05, "r²SCAN+rVV10": -0.15, "rev-vdW-DF2": -0.02}, {"member": "Sb_S in HfS₂", "note": "HSE06's gap is 2.18 eV.", "HSE06": 0.37, "screened hybrid": 0.33, "r²SCAN+rVV10": 0.32, "rev-vdW-DF2": 0.27}, {"member": "Sb_S in ZrS₂", "note": "HSE06's gap is 2.05 eV.", "HSE06": 0.38, "screened hybrid": 0.34, "r²SCAN+rVV10": 0.33, "rev-vdW-DF2": 0.28}, {"member": "Sb_Se in ZrSe₂", "note": "HSE06's gap is 1.21 eV.", "HSE06": 0.02, "screened hybrid": 0.0, "r²SCAN+rVV10": 0.03, "rev-vdW-DF2": 0.07}, {"member": "Sb_Se in PtSe₂", "note": "HSE06's gap is 1.98 eV.", "HSE06": -0.17, "screened hybrid": -0.07, "r²SCAN+rVV10": -0.02, "rev-vdW-DF2": 0.06}, {"member": "Sb_S in PtS₂", "note": "HSE06's gap is 2.69 eV.", "HSE06": -0.13, "screened hybrid": -0.07, "r²SCAN+rVV10": 0.01, "rev-vdW-DF2": 0.06}, {"member": "Sb_S in SnS₂", "note": "HSE06's gap is 2.52 eV.", "HSE06": 0.28, "screened hybrid": 0.29, "r²SCAN+rVV10": 0.29, "rev-vdW-DF2": 0.29}, {"member": "Sb_Se in SnSe₂", "note": "HSE06's gap is 1.52 eV. A carrier spreads over the cell at one of the two charges, so this value depends on the cell's size. In r²SCAN+rVV10 it moves by -0.30 eV from Γ to the zone's boundary. In the screened hybrid the charge 0 is never the lowest (negative U).", "HSE06": 0.64, "screened hybrid": 0.43, "r²SCAN+rVV10": 0.54, "rev-vdW-DF2": 1.1}, {"member": "Sb_Se in PdSe₂", "note": "HSE06's gap is 2.21 eV.", "HSE06": 0.13, "screened hybrid": 0.13, "r²SCAN+rVV10": 0.1, "rev-vdW-DF2": 0.09}, {"member": "Sb_Se in GaSe", "note": "HSE06's gap is 2.85 eV.", "HSE06": -0.32, "screened hybrid": -0.3, "r²SCAN+rVV10": -0.41, "rev-vdW-DF2": -0.2}, {"member": "Sb_S in GaS", "note": "HSE06's gap is 3.24 eV.", "HSE06": -0.36, "screened hybrid": -0.33, "r²SCAN+rVV10": -0.41, "rev-vdW-DF2": -0.39}, {"member": "Sb_Te in GaTe", "note": "HSE06's gap is 2.17 eV.", "HSE06": -0.23, "screened hybrid": -0.22, "r²SCAN+rVV10": -0.22, "rev-vdW-DF2": -0.14}, {"member": "Sb_O in SnO", "note": "HSE06's gap is 3.99 eV. At the charge 0 the same atoms were 0.1 eV lower as another defect, in HSE06, which isn't counted.", "HSE06": -0.69, "screened hybrid": -0.64, "r²SCAN+rVV10": -0.67, "rev-vdW-DF2": -0.59}, {"member": "Sb_S in SnS", "note": "HSE06's gap is 2.23 eV.", "HSE06": -0.15, "screened hybrid": -0.15, "r²SCAN+rVV10": -0.21, "rev-vdW-DF2": -0.19}, {"member": "Sb_Se in SnSe", "note": "HSE06's gap is 1.60 eV. In rev-vdW-DF2 a carrier spreads over the cell, unlike in HSE06.", "HSE06": -0.28, "screened hybrid": -0.32, "r²SCAN+rVV10": -0.24, "rev-vdW-DF2": -0.16}, {"member": "Sb_S in GeS", "note": "HSE06's gap is 2.46 eV.", "HSE06": 0.0, "screened hybrid": 0.0, "r²SCAN+rVV10": -0.01, "rev-vdW-DF2": -0.06}, {"member": "Sb_Se in GeSe", "note": "HSE06's gap is 1.91 eV. In rev-vdW-DF2 a carrier spreads over the cell, unlike in HSE06. At the charge 0, r²SCAN+rVV10 has another shape or spin than HSE06, and rev-vdW-DF2 starts from that.", "HSE06": -0.18, "screened hybrid": -0.17, "r²SCAN+rVV10": -0.13, "rev-vdW-DF2": -0.11}, {"member": "Sb_S in MoSSe", "note": "HSE06's gap is 2.10 eV.", "HSE06": -0.17, "screened hybrid": -0.12, "r²SCAN+rVV10": -0.14, "rev-vdW-DF2": -0.12}, {"member": "Sb_Se in MoSSe", "note": "HSE06's gap is 2.10 eV.", "HSE06": -0.24, "screened hybrid": -0.18, "r²SCAN+rVV10": -0.2, "rev-vdW-DF2": -0.19}, {"member": "Sb_S in WSSe", "note": "HSE06's gap is 2.24 eV.", "HSE06": -0.29, "screened hybrid": -0.25, "r²SCAN+rVV10": -0.23, "rev-vdW-DF2": -0.22}, {"member": "Sb_Se in WSSe", "note": "HSE06's gap is 2.24 eV.", "HSE06": -0.35, "screened hybrid": -0.3, "r²SCAN+rVV10": -0.29, "rev-vdW-DF2": -0.27}, {"member": "Sb_Te in WTe₂", "note": "HSE06's gap is 1.53 eV. In r²SCAN+rVV10 with spin–orbit coupling a carrier spreads over the cell, unlike in HSE06.", "HSE06": -0.3, "screened hybrid": -0.25, "r²SCAN+rVV10": -0.21, "rev-vdW-DF2": -0.19}, {"member": "Sb_S in PdS₂", "note": "HSE06's gap is 2.19 eV.", "HSE06": 0.14, "screened hybrid": 0.15, "r²SCAN+rVV10": 0.11, "rev-vdW-DF2": 0.1}, {"member": "Sb_S in TiS₃", "note": "HSE06's gap is 1.09 eV. The defect overlaps its images, so this value depends on the cell's size. In r²SCAN+rVV10 it moves by -0.19 eV from Γ to the zone's boundary. In r²SCAN+rVV10 and r²SCAN+rVV10 with spin–orbit coupling a carrier spreads over the cell, unlike in HSE06.", "HSE06": 0.54, "screened hybrid": 0.54, "r²SCAN+rVV10": 0.72}], "agreement": {"margin": 0.1, "all methods": {"on_each_member's_sign": {"agree": 23, "disagree": 0, "too_close_to_tell": 7}, "on_each_pair's_order": {"agree": 275, "disagree": 2, "too_close_to_tell": 158}}, "screened hybrid against HSE06": {"on_each_member's_sign": {"agree": 25, "disagree": 0, "too_close_to_tell": 5}, "on_each_pair's_order": {"agree": 314, "disagree": 0, "too_close_to_tell": 121}, "mean_difference": 0.024, "mean_absolute_difference_as_percent_of_the_mean_size": 13.6, "mean_absolute_difference_in_changes_between_members_as_percent_of_their_mean_size": 13.1}, "r²SCAN+rVV10 against HSE06": {"on_each_member's_sign": {"agree": 24, "disagree": 0, "too_close_to_tell": 6}, "on_each_pair's_order": {"agree": 291, "disagree": 0, "too_close_to_tell": 144}, "mean_difference": 0.00633, "mean_absolute_difference_as_percent_of_the_mean_size": 19.8, "mean_absolute_difference_in_changes_between_members_as_percent_of_their_mean_size": 20.7}, "rev-vdW-DF2 against HSE06": {"on_each_member's_sign": {"agree": 22, "disagree": 0, "too_close_to_tell": 7}, "on_each_pair's_order": {"agree": 262, "disagree": 2, "too_close_to_tell": 142}, "mean_difference": 0.049, "mean_absolute_difference_as_percent_of_the_mean_size": 29.6, "mean_absolute_difference_in_changes_between_members_as_percent_of_their_mean_size": 28.1}}}]}